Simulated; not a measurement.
{"formula": "Mg4In3Sn", "space_group": "Pmma", "property": "Mössbauer parameters", "of": {"nucleus": "119Sn"}, "method": {"name": "r²SCAN", "program": "dft", "known_error": "In our tests its isomer shifts missed 27 measured ones by 0.12 mm/s on average, and its splittings were typically a quarter off, and too large for tin(II)."}, "notes": ["The parameters are for atoms at rest. Velocities are for the γ ray of 23.87 keV. The splitting has the sign of eQVzz, for the excited level's tabulated quadrupole moment Q of −132 mb (Stone, IAEA, INDC(NDS)-0833, 2021).", "The isomer shift is against CaSnO₃ or SnO₂, from the density at the nucleus by a straight line that is fitted to the measured shifts of 27 sites. How well it ranks similar crystals hasn't been tested.", "Spin–orbit coupling is left out, which can move the gradients at and beside In and Sn. In our tests it moved some heavy elements' by next to nothing, and Bi's in Bi₂Se₃ by over half."], "structure": {"cell": {"a": 10.477, "b": 6.547, "c": 5.358}, "sites": [["Mg", "4g", 0, 0.249, 0], ["Mg", "4k", 0.25, 0.2496, 0.3645], ["In", "2c", 0, 0, 0.5], ["In", "2e", 0.25, 0, 0.8691], ["In", "2f", 0.25, 0.5, 0.8719], ["Sn", "2d", 0, 0.5, 0.5]], "relaxed_in": "r²SCAN", "starting_structure": "a calculated one from the Alexandria database"}, "values": {"sites": {"Sn": {"isomer_shift_mm_per_s": 2.42, "quadrupole_splitting_mm_per_s": 0.67, "Vzz_1e21_V_per_m2": -7.33, "asymmetry": 0.79, "Vzz_axis": "at 44° to its shortest bond (to Mg)"}}}, "ground_state": {"method": "r²SCAN", "program": "dft", "energy_above_hull_meV_per_atom": 61, "magnetic_order": "none"}, "notes_on_the_results": {"notes": ["By Löwdin's projections, Sn's valence shell holds 1.69 s and 3.28 p electrons, of which the p orbital along the axis of Vzz holds 1.28 electrons, and the two across it 1.00 each on average. These counts move charge from anions to cations, so they compare only between sites with like neighbours, and to about 0.03 electron. In our tests such counts followed large changes of a gradient, but not always those of about 10%. In a few test crystals an s electron was worth about +3.6 mm/s of shift, and a p electron −0.4."]}, "run_times": {"this_property": ["r²SCAN single point with electric field gradients, 2 runs (16 atoms): 14 s (252 k-points) and 20 s (504 k-points) on 16 vCPUs (AMD EPYC).", "r²SCAN single point (16 atoms, 252 k-points): 18 s on 16 vCPUs (AMD EPYC).", "Together these used 14 vCPU-minutes."]}}